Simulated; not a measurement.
{"formula": "CaCu3Al2", "space_group": "Cmcm", "property": "plasma frequency and Fermi velocity", "method": {"name": "r²SCAN", "program": "The DFT code and BoltzTraP2 26.3.1", "known_error": "In our tests on 28 metals, its plasma frequencies missed the measured ones by 13% in the median and were mostly too high, most of all in the magnets Fe and FeSn, at 1.7 and 2.6 times the measured."}, "notes": ["BoltzTraP2 interpolated the bands from 1215 irreducible k-points. The sums over the Fermi surface are at 300 K, without spin–orbit coupling. The plasma frequency is Drude's, unscreened. All electrons are taken to have one mean free path λ, which isn't calculated. Correlations that make electrons heavier are left out."], "caution": "The crystal's structure or ground state is in some doubt; see the notes after the results.", "values": {"plasma_frequency_eV": 4.18, "rms_fermi_velocity_1e5_m_per_s": 5.62, "resistivity_times_mean_free_path_1e-16_ohm_m2": 16.9, "lowest_plasma_frequency_eV": 3.98, "highest_plasma_frequency_eV": 4.39, "resistivity_times_mean_free_path_along_best_axis_1e-16_ohm_m2": 15.6, "resistivity_times_mean_free_path_along_worst_axis_1e-16_ohm_m2": 17.7}, "structure": {"cell": {"a": 9.731, "b": 8.12, "c": 5.16}, "sites": [["Ca", "4c", 0, 0.1894, 0.25], ["Cu", "4c", 0, 0.5685, 0.25], ["Cu", "8g", 0.1918, 0.7673, 0.25], ["Al", "8e", 0.2856, 0, 0]], "relaxed_in": "r²SCAN", "starting_structure": "a calculated one from the Alexandria database"}, "ground_state": {"method": "r²SCAN", "program": "dft", "energy_above_hull_meV_per_atom": 37, "magnetic_order": "none"}, "notes_on_the_results": {"notes": ["The plasma frequency is 4.39 eV along c, 4.15 along b and 3.98 along a, with a root mean square of 4.18. On their own k-mesh, these sums have 0.36 states per eV and atom at the Fermi level.", "The resistivity times λ is 15.6 × 10⁻¹⁶ Ω m² along c, 17.6 along b and 17.7 along a, with a harmonic mean of 16.9.", "The remaining notes are on the crystal's structure and ground state.", "Another structure of this formula, one built by analogy with a form of CeCu₃Al₂, in space group Cmmm, lies 24 meV per atom below the crystal."]}, "run_times": {"this_property": ["r²SCAN single point with band energies, 8 runs (12 atoms, 216 k-points): from 11 s (bands at 75 k-points) to 62 s (bands at 608 k-points) on 16 vCPUs (Intel Xeon), summing to 4.6 min.", "BoltzTraP2, band interpolation and Boltzmann transport, 4 runs (12 atoms, 6 bands): from 7 s (75 irreducible k-points) to 16 s (1,215 irreducible k-points) on 4 vCPUs (AMD EPYC), summing to 38 s.", "Together these used 76 vCPU-minutes."]}}